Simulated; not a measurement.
{"formula": "YAl7N8", "space_group": "Cm", "property": "dielectric response", "method": {"name": "r²SCAN perturbation theory, at 0 K", "program": "dft", "known_error": "In our tests against measurements, in r²SCAN, electronic permittivities of main-group and closed-shell compounds were typically 4% too high (65 crystals), and static ones under 20 were 4% off (85, mostly measured at room temperature)."}, "notes": ["The indices and the reflectance, at normal incidence, hold well below the gap and above the vibrations, and the polarisability is by Clausius and Mossotti's relation. A single permittivity is a mean over directions, and the single index and the reflectance follow from the mean electronic permittivity. The principal indices are listed lowest first, and the birefringence is their spread.", "Tensors have x along a and y in the plane of a and b, and a Born tensor is that of the atom at its site's listed position, with a row for each direction of the field. An element's sites are numbered in the structure's order.", "The listed frequencies are harmonic, at Γ and transverse, with each degenerate set given once. Stability away from Γ wasn't calculated.", "The static permittivity is for a cell that keeps its shape, so it leaves out any part from a piezoelectric strain.", "The remaining notes are on the crystal's structure and ground state.", "The gap in r²SCAN is typically 20 to 30% too narrow, by our tests."], "caution": "Some of these results are doubtful; see the notes after them.", "structure": {"cell": {"a": 10.182, "b": 6.377, "c": 7.505, "beta": 132.21}, "sites": [["Y", "2a", 0, 0, 0], ["Al", "2a", 0.0957, 0, 0.6747], ["Al", "2a", 0.5066, 0, 0.017], ["Al", "2a", 0.5782, 0, 0.6701], ["Al", "4b", 0.2526, 0.2555, 0.5069], ["Al", "4b", 0.3453, 0.2474, 0.1841], ["N", "2a", 0.219, 0, 0.0078], ["N", "2a", 0.285, 0, 0.6752], ["N", "2a", 0.7011, 0, 0.0124], ["N", "2a", 0.7467, 0, 0.6391], ["N", "4b", 0.0348, 0.2706, 0.1953], ["N", "4b", 0.4445, 0.2547, 0.5126]], "relaxed_in": "r²SCAN", "starting_structure": "an ordered model of a disordered alloy, made by putting other elements into a structure from the Materials Project or the Crystallography Open Database and relaxing it with the learned potential PET-OMat"}, "values": {"static_permittivity": 9.33, "electronic_permittivity": 4.62, "ionic_permittivity": 4.71, "refractive_index": 2.15, "principal_refractive_indices": [2.141, 2.144, 2.165], "birefringence": 0.024, "reflectance_below_the_gap": 0.133, "electronic_polarisability_Å3_per_formula_unit": 23.6, "static_permittivity_tensor": [[10.2, 0, 0], [0, 8.94, 0], [0, 0, 8.84]], "electronic_permittivity_tensor": [[4.69, 0, 0], [0, 4.6, 0], [0, 0, 4.58]], "born_charges_e": [{"site": "Y", "mean": 3.1, "tensor": [[3.16, 0, -0.02], [0, 3.05, 0], [-0.01, 0, 3.07]]}, {"site": "Al1", "mean": 2.58, "tensor": [[2.64, 0, -0.05], [0, 2.51, 0], [0.07, 0, 2.58]]}, {"site": "Al2", "mean": 2.73, "tensor": [[2.95, 0, 0.01], [0, 2.74, 0], [0.03, 0, 2.5]]}, {"site": "Al3", "mean": 2.62, "tensor": [[2.81, 0, -0.05], [0, 2.54, 0], [0.08, 0, 2.52]]}, {"site": "Al4", "mean": 2.61, "tensor": [[2.58, 0, 0.02], [0.03, 2.59, 0.11], [0, 0.07, 2.67]]}, {"site": "Al5", "mean": 2.62, "tensor": [[2.72, -0.01, 0.06], [0.06, 2.57, 0.03], [-0.07, 0.03, 2.57]]}, {"site": "N1", "mean": -2.71, "tensor": [[-2.95, 0, -0.01], [0, -2.6, 0], [0.02, 0, -2.59]]}, {"site": "N2", "mean": -2.68, "tensor": [[-2.74, 0, 0], [0, -2.68, 0], [-0.01, 0, -2.61]]}, {"site": "N3", "mean": -2.65, "tensor": [[-2.85, 0, -0.05], [0, -2.59, 0], [-0.04, 0, -2.51]]}, {"site": "N4", "mean": -2.71, "tensor": [[-2.7, 0, -0.07], [0, -2.6, 0], [-0.01, 0, -2.84]]}, {"site": "N5", "mean": -2.73, "tensor": [[-2.72, 0.03, 0.01], [-0.01, -2.78, -0.17], [0.02, -0.17, -2.69]]}, {"site": "N6", "mean": -2.63, "tensor": [[-2.72, -0.02, 0.03], [-0.09, -2.56, -0.06], [-0.02, -0.04, -2.62]]}], "infrared_active_frequencies_cm-1": [148, 154, 165, 227, 265, 272, 275, 278, 289, 297, 300, 304, 342, 378, 471, 477, 495, 511, 513, 518, 527, 555, 559, 572, 578, 582, 592, 593, 607, 609, 615, 631, 639, 644, 648, 655, 666, 680, 689, 696, 708, 718, 747, 749, 777], "permittivity_that_each_adds": [0.04, 0.04, 0.01, 0.0, 0.0, 0.02, 0.01, 0.01, 0.03, 0.0, 0.01, 0.0, 0.0, 0.1, 0.05, 0.11, 0.24, 0.04, 0.17, 0.01, 0.0, 0.01, 0.32, 0.07, 0.39, 0.0, 0.16, 0.43, 0.58, 0.06, 0.08, 0.21, 0.28, 0.61, 0.33, 0.02, 0.02, 0.0, 0.01, 0.01, 0.07, 0.06, 0.01, 0.03, 0.06], "other_optical_frequencies_cm-1": [], "highest_polar_longitudinal_frequency_cm-1": 878}, "ground_state": {"method": "r²SCAN", "program": "dft", "energy_above_hull_meV_per_atom": 152, "magnetic_order": "none"}, "notes_on_the_results": {"notes": ["The k-mesh may be coarse for the vibrations. It wasn't refined further, since a small error in their forces would change the static permittivity by under 4%.", "Of the 4.71 that the ions add to the mean permittivity, 0.61 comes from the vibration at 644 cm⁻¹ (kinetic energy 75% N and 22% Al), 0.58 from that at 607 cm⁻¹ (66% N and 34% Al) and 0.43 from that at 593 cm⁻¹ (67% N and 32% Al). The lowest vibration that adds 0.1 or more is at 378 cm⁻¹ (80% Al and 16% N), and adds 0.10. The polar vibrations' mean frequency, weighted by what each adds and taken over inverse squares, is 569 cm⁻¹. That leaves out those under 272 cm⁻¹, which together add only 0.09.", "The lowest optical vibration's kinetic energy is 55% Y, 27% Al and 19% N, and the highest one's 90% N."]}, "run_times": {"this_property": ["r²SCAN DFPT Γ-point phonons, permittivity and Born charges with their ground state (16 atoms, 45 k-points, 45-point k-mesh for the density and further k-points of its own for the field's response): 26 s on 16 vCPUs (AMD EPYC)."]}}